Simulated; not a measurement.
{"formula": "ZrTi2Ni2Pd2As4", "space_group": "Pm", "property": "electric field gradients and quadrupole couplings", "method": {"name": "r²SCAN", "program": "our DFT code", "known_error": "In our tests on 74 crystals, 83 quadrupole couplings of various elements lay typically 10% from the measured ones, and within 25% four times in five, though small ones can be far off."}, "notes": ["The gradients are for atoms at rest. Vzz is the tensor's principal value of largest size. A coupling is the size of eQVzz/h, for the isotope's tabulated quadrupole moment Q (Stone, IAEA, INDC(NDS)-0833, 2021). A site's number counts its element's sites in the structure's order."], "caution": "Some of these results are doubtful; see the notes after them.", "structure": {"cell": {"a": 6.514, "b": 3.774, "c": 7.264, "beta": 90.71}, "sites": [["Zr", "1a", 0, 0, 0], ["Ti", "1a", 0.4901, 0, 0.8636], ["Ti", "1b", 0.5585, 0.5, 0.4823], ["Ni", "1a", 0.4108, 0, 0.2292], ["Ni", "1b", 0.6505, 0.5, 0.1174], ["Pd", "1a", 0.8886, 0, 0.6105], ["Pd", "1b", 0.1882, 0.5, 0.7349], ["As", "1a", 0.2914, 0, 0.5329], ["As", "1a", 0.7729, 0, 0.291], ["As", "1b", 0.287, 0.5, 0.0772], ["As", "1b", 0.7602, 0.5, 0.8081]], "relaxed_in": "r²SCAN", "starting_structure": "a calculated one from the Open Quantum Materials Database"}, "values": {"sites": {"Zr": {"Vzz_1e21_V_per_m2": -4.48, "asymmetry": 0.12, "isotope": "91Zr", "quadrupole_coupling_size_MHz": 19.0, "highest_NQR_line_MHz": 5.7}, "Ti1": {"Vzz_1e21_V_per_m2": -1.17, "asymmetry": 0.01, "isotope": "49Ti", "quadrupole_coupling_size_MHz": 7.0, "highest_NQR_line_MHz": 1.5}, "Ti2": {"Vzz_1e21_V_per_m2": 2.76, "asymmetry": 0.71, "isotope": "49Ti", "quadrupole_coupling_size_MHz": 16.5, "highest_NQR_line_MHz": 3.35}, "Ni1": {"Vzz_1e21_V_per_m2": -2.09, "asymmetry": 0.58, "isotope": "61Ni", "quadrupole_coupling_size_MHz": 8.2, "highest_NQR_line_MHz": 4.32}, "Ni2": {"Vzz_1e21_V_per_m2": 3.43, "asymmetry": 0.11, "isotope": "61Ni", "quadrupole_coupling_size_MHz": 13.5, "highest_NQR_line_MHz": 6.74}, "Pd1": {"Vzz_1e21_V_per_m2": null}, "Pd2": {"Vzz_1e21_V_per_m2": null}, "As1": {"Vzz_1e21_V_per_m2": 3.06, "asymmetry": 0.96, "Vzz_axis": "at 77° to its shortest bond (to Ni)", "isotope": "75As", "quadrupole_coupling_size_MHz": 23.0, "highest_NQR_line_MHz": 13.2}, "As2": {"Vzz_1e21_V_per_m2": -13.2, "asymmetry": 0.29, "Vzz_axis": "towards a neighbouring Zr", "isotope": "75As", "quadrupole_coupling_size_MHz": 99.3, "highest_NQR_line_MHz": 50.3}, "As3": {"Vzz_1e21_V_per_m2": 10.7, "asymmetry": 0.05, "Vzz_axis": "towards a neighbouring Pd", "isotope": "75As", "quadrupole_coupling_size_MHz": 80.2, "highest_NQR_line_MHz": 40.1}, "As4": {"Vzz_1e21_V_per_m2": 6.4, "asymmetry": 0.08, "Vzz_axis": "at 24° to its shortest bond (to Ni)", "isotope": "75As", "quadrupole_coupling_size_MHz": 48.1, "highest_NQR_line_MHz": 24.1}}}, "ground_state": {"method": "r²SCAN", "program": "our DFT code", "energy_above_hull_meV_per_atom": 22, "magnetic_order": "none"}, "notes_on_the_results": {"notes": ["In 10²¹ V/m², Vzz comes out as −3.72 (asymmetry 0.45) at Pd1 and +1.77 (asymmetry 0.35) at Pd2. That isn't given as a value, since it's what is left of large parts that cancel, on which our codes have disagreed.", "By Löwdin's projections, As2's p orbital along the axis of Vzz holds 1.36 electrons, and the two across it 1.26 each on average; As3's p orbital along the axis of Vzz holds 1.24 electrons, and the two across it 1.33 each on average; As4's p orbital along the axis of Vzz holds 1.29 electrons, and the two across it 1.33 each on average. These counts move charge from anions to cations, so they compare only between sites with like neighbours, and to about 0.03 electron. In our tests an imbalance of under 0.2 electron followed the gradient poorly.", "The gradient at Ni1 and Ni2 is less sure than the known error says. In our repeats of gradients over 0.3 × 10²¹ V/m² that passed our other checks, our DFT code's and VASP's sizes differed by over a quarter at 17 of 48 sites of Ni and 12 of 44 of Ir, against 4% of all others.", "At Zr, Ti1, Ti2, Ni1 and Ni2, a coarser mesh of k-points may change the gradient by up to a quarter, or by 0.04 × 10²¹ V/m² where it is small.", "Where the asymmetry is near 1, Vzz's sign and axis say little."]}, "run_times": {"this_property": ["Our DFT code, r²SCAN single point with electric field gradients, 2 runs (11 atoms): 18 s (500 k-points) and 48 s (1,008 k-points) on 16 vCPUs (AMD EPYC).", "Our DFT code, r²SCAN single point (11 atoms, 500 k-points): 42 s on 16 vCPUs (AMD EPYC).", "Together these used 29 vCPU-minutes."]}}